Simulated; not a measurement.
{"formula": "Ti6CrRu5", "space_group": "Immm", "property": "electric field gradients and quadrupole couplings", "method": {"name": "r²SCAN", "program": "dft", "known_error": "In our tests on 74 crystals, none a known magnet or with a U, 83 quadrupole couplings lay typically 10% from the measured ones, but small ones can be far off, and in four salts with nearly degenerate d orbitals Fe's Mössbauer splittings were mostly 1.6 to 3 times too large."}, "notes": ["The gradients are for atoms at rest. Vzz is the tensor's principal value of largest size. A coupling is the size of eQVzz/h, for the isotope's tabulated quadrupole moment Q (Stone, IAEA, INDC(NDS)-0833, 2021). A site's number counts its element's sites in the structure's order.", "The gradients are those of the magnetic state, whose order, uneven filling of the orbitals or slight distortion can give a site a gradient or an asymmetry that the structure's symmetry forbids. Where it makes a site's atoms differ, the largest is given. An NQR line leaves out the hyperfine field of that order, which would split it.", "The remaining notes are on the crystal's structure and ground state.", "r²SCAN puts the magnetic metals Cr, Fe and Co too low in energy beside many of their compounds, so one that has been made can seem unstable, most of all where that element is among its competing phases.", "r²SCAN can give a metal moments that are too large, or that the real one lacks, and can choose the wrong order."], "caution": "Some of these results are doubtful; see the notes after them.", "values": {"sites": {"Ti1": {"Vzz_1e21_V_per_m2": 0.76, "asymmetry": 0.97, "Vzz_axis": "along a", "isotope": "49Ti", "quadrupole_coupling_size_MHz": 4.57, "highest_NQR_line_MHz": 0.88}, "Ti2": {"Vzz_1e21_V_per_m2": 0.59, "asymmetry": 0.26, "Vzz_axis": "along its bonds to Cr and Ru", "isotope": "49Ti", "quadrupole_coupling_size_MHz": 3.53, "highest_NQR_line_MHz": 0.751}, "Cr": {"Vzz_1e21_V_per_m2": -0.42, "asymmetry": 0.02, "isotope": "53Cr", "quadrupole_coupling_size_MHz": 1.53, "highest_NQR_line_MHz": 0.765}, "Ru1": {"Vzz_1e21_V_per_m2": -2.78, "asymmetry": 0.01, "isotope": "101Ru", "quadrupole_coupling_size_MHz": 30.9, "highest_NQR_line_MHz": 9.28}, "Ru2": {"Vzz_1e21_V_per_m2": 1.03, "asymmetry": 0.24, "isotope": "101Ru", "quadrupole_coupling_size_MHz": 11.5, "highest_NQR_line_MHz": 3.41}, "Ru3": {"Vzz_1e21_V_per_m2": null}}}, "structure": {"cell": {"a": 4.341, "b": 6.125, "c": 13.004}, "sites": [["Ti", "4g", 0, 0.2501, 0], ["Ti", "8l", 0, 0.2498, 0.333], ["Cr", "2b", 0, 0.5, 0.5], ["Ru", "2c", 0.5, 0.5, 0], ["Ru", "4i", 0, 0, 0.1652], ["Ru", "4j", 0.5, 0, 0.333]], "relaxed_in": "r²SCAN", "starting_structure": "a calculated one from the Alexandria database"}, "ground_state": {"method": "r²SCAN", "program": "dft", "energy_above_hull_meV_per_atom": 22, "magnetic_order": "ferromagnetic"}, "notes_on_the_results": {"notes": ["In 10²¹ V/m², Vzz comes out as +0.15 (asymmetry 0.83) at Ru3. That isn't given as a value, since it changes much with the k-points.", "At Cr, Ru1 and Ru2, a coarser mesh of k-points may change the gradient by up to a quarter, or by 0.04 × 10²¹ V/m² where it is small.", "Where the asymmetry is near 1, Vzz's sign and axis say little."]}, "run_times": {"this_property": ["r²SCAN single point with electric field gradients, 2 runs (12 atoms, spin-polarised): 40 s (540 k-points) and 59 s (1,125 k-points) on 16 vCPUs (AMD EPYC)."]}}